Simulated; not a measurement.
{"formula": "PdTeBr2", "space_group": "P-1", "property": "effective masses", "method": {"name": "r²SCAN+rVV10 without spin–orbit coupling or phonons, as the bare bands' conductivity masses, averaged over each edge's carriers at 300 K", "program": "The DFT code and BoltzTraP2 26.3.1", "known_error": "In our tests against HSE06 with spin–orbit coupling, r²SCAN's mean masses were 8% off for the electrons of 12 semiconductors and 13% off for the holes of nine, which were mostly too light."}, "notes": ["A carrier's mass is the harmonic mean over directions.", "The distance to the next band is the least at one k-point, among the states within 0.1 eV of the edge.", "Spin–orbit coupling on its heavy atoms can change the masses markedly.", "Coordinates of k are in the reciprocal axes of the conventional cell."], "caution": "The crystal's structure or ground state is in some doubt; see the notes after the results.", "values": {"electron_mass_mₑ": 0.61, "electron_masses_by_direction_mₑ": {"at 17° from the normal to the ac plane": 0.46, "at 28° from [10−1]": 0.64, "at 17° from [111]": 0.86}, "electron_mass_within_layers_mₑ": 0.6, "electron_density_of_states_mass_mₑ": 1.1, "effective_density_of_conduction_states_at_300_K_per_cm3": 3e+19, "conduction_bottom_at": "near k = (−0.47, 0.04, 0.05)", "distance_to_the_next_conduction_band_eV": 0.02, "hole_mass_mₑ": 1.1, "hole_masses_by_direction_mₑ": {"at 31° from [11−1]": 0.56, "at 13° from [1−10]": 1.7, "at 7° from [101]": 4.0}, "hole_mass_within_layers_mₑ": 1.0, "hole_density_of_states_mass_mₑ": 1.6, "effective_density_of_valence_states_at_300_K_per_cm3": 5.1e+19, "valence_top_at": "Γ", "distance_to_the_next_valence_band_eV": 0.08}, "structure": {"cell": {"a": 4.04, "b": 6.824, "c": 8.331, "alpha": 70.05, "beta": 84.22, "gamma": 85.53}, "sites": [["Pd", "2i", 0.2347, 0.2565, 0.4897], ["Te", "2i", 0.3161, 0.991, 0.3297], ["Br", "2i", 0.1841, 0.4739, 0.6916], ["Br", "2i", 0.2949, 0.7908, 0.9338]], "relaxed_in": "r²SCAN+rVV10", "starting_structure": "a calculated one, made by putting other elements into a structure from the Materials Project or the Crystallography Open Database and relaxing it with the learned potential PET-OMat"}, "ground_state": {"method": "r²SCAN+rVV10", "program": "dft", "energy_above_hull_meV_per_atom": 0, "magnetic_order": "none"}, "notes_on_the_results": {"notes": ["The remaining notes are on the crystal's structure and ground state.", "Learned potentials relaxed some other structures of this formula and put them higher, and DFT didn't calculate them, so one may still be lower.", "In our tests on compounds of Rh, Ir, Pd, Pt or Au with oxygen or a halogen, so narrow a gap in r²SCAN+rVV10 was typically 45 to 65% narrower than HSE06's, which may itself be too wide."]}, "run_times": {"this_property": ["r²SCAN+rVV10 single point with band energies, 5 runs (8 atoms, 112 k-points): from 11 s (bands at 252 k-points) to 24 s (bands at 297 k-points) on 16 vCPUs, summing to 83 s.", "r²SCAN+rVV10 single point with band energies (8 atoms, 112 k-points, bands at 1 k-point): 33 s on 4 vCPUs (Intel Xeon).", "BoltzTraP2, band interpolation and Boltzmann transport (8 atoms, 4 bands, 645 irreducible k-points): 10 s on 4 vCPUs (AMD EPYC).", "Together these used 25 vCPU-minutes."]}}